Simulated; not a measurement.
{"formula": "Cu3AsS4", "space_group": "Pmn2_1", "property": "point defect", "of": {"defect": "Mn on Cu's site", "site": ["Cu", "4b", 0.2494, 0.3285, 0.5047]}, "method": {"name": "DD-RSH-CAM supercell at one k-point, with the atoms held where r²SCAN left them after a search in PBEsol, and corrected for its size", "program": "VASP 6.6.1, with our DFT code for the band gap and the permittivities, and pydefect 0.10.1 for the correction", "known_error": "Only four levels of V to Ni in semiconductors were checked, which were 0.5 eV from measured ones on average and up to 1.2."}, "notes": ["Those differ slightly, which adds to the error of any difference between the runs, and can by itself fail a check.", "The remaining notes are on the crystal's structure and ground state.", "r²SCAN puts Cu's and Ag's filled d levels too high, so such a compound's gap is typically 0.6 to 1.1 eV too narrow, and can close."], "caution": "Some of these results are doubtful; see the notes after them.", "values": {"stable_charges": null, "transition_levels": null}, "structure": {"cell": {"a": 7.373, "b": 6.407, "c": 6.127}, "sites": [["Cu", "2a", 0, 0.1595, 0], ["Cu", "4b", 0.2494, 0.3285, 0.5047], ["As", "2a", 0, 0.83, 0.498], ["S", "2a", 0, 0.1575, 0.3719], ["S", "2a", 0, 0.8268, 0.8646], ["S", "4b", 0.2489, 0.6626, 0.3747]], "relaxed_in": "r²SCAN", "starting_structure": "a measured one from the Crystallography Open Database"}, "ground_state": {"method": "r²SCAN", "program": "our DFT code", "energy_above_hull_meV_per_atom": 24, "magnetic_order": "none"}, "notes_on_the_results": {"notes": ["Charges from +4 to 0 were calculated, in a supercell of 64 atoms whose images lie 11.5 Å apart. There, at one mean-value k-point, away from Γ, VASP relaxed 22 defect structures with PBEsol, and then, with r²SCAN, the best at each charge that the defect held. A relaxation stops, often at its first step in the second functional, once it is predicted to gain under 4 meV more in the first or 8 meV in the second, and that gain is counted. One that runs out of steps may have up to 50 meV left. The size correction (after Kumagai and Oba) uses a static permittivity of 13.2 to 14.4 by axis, from our DFT code's perturbation theory with r²SCAN. That functional gives this crystal a direct gap of only 0.16 eV, so the permittivity is a rough one, from a coarse k-mesh that avoids the points of high symmetry. Of two sites it is on the one that is lowest at a charge of +4, by 0.02 eV in PBEsol. Its other charges were started only there, and on another site its levels may differ.", "VASP then ran DD-RSH-CAM on one of the defect's structures and on the perfect cell, with the atoms held. Those are the states that were stable in r²SCAN or might become so, and the hybrid hasn't tested any other charge. The valence-band top is the perfect cell's highest level, moved by r²SCAN's step from its k-point to the true top, and the gap of 1.1 eV is DD-RSH-CAM's by our DFT code. DD-RSH-CAM's share of exact exchange falls from 100% at short range to 7% at long range, which is the inverse of the crystal's electronic permittivity, and is half way between at 0.4 Å. In our tests DD-RSH-CAM gives Cu₂O its measured gap, but makes those of CuCl, CuBr and CuI 0.5 to 0.8 eV too wide.", "Its levels in DD-RSH-CAM aren't settled, since the defect held none of its charges.", "Counting from the valence-band top, the study from r²SCAN's energies, in HSE06's gap of 0.9 eV, has no level in the gap.", "These further numbers aren't settled. A state at a charge of 0 isn't counted, since some of the charge is in a band. DD-RSH-CAM has only that state, and so no level.", "Another form of this crystal is 2 meV per atom lower, so this one may be unstable to a distortion that this supercell can't hold."]}, "run_times": {"this_property": ["Our DFT code, r²SCAN DFPT permittivity and Born charges with their ground state (16 atoms, 150 k-points, 891-point k-mesh for the density and further k-points of its own for the field's response): 5.5 min on 16 vCPUs (Intel Xeon).", "Our DFT code, RPA@r²SCAN dielectric matrix at one q-point with its ground state (16 atoms, 2 k-points, 1,207 empty bands, 150 eV screening cutoff): 19 s on 16 vCPUs (AMD EPYC).", "Our DFT code, DD-RSH-CAM single point (16 atoms, 54 k-points): 98 s on 16 vCPUs (AMD EPYC).", "Our DFT code, DD-RSH-CAM's screened stand-in single point with band energies (16 atoms, 54 k-points, bands at 2 k-points): 2.4 min on 16 vCPUs (AMD EPYC).", "Our DFT code, r²SCAN single point (16 atoms, 36 k-points): 14 s on 4 vCPUs (AMD EPYC).", "Our DFT code, HSE06 single point with band energies, 2 runs (16 atoms, 54 k-points): 2.5 min (bands at 2 k-points) and 2.8 min (bands at 4 k-points) on 16 vCPUs (AMD EPYC).", "Our DFT code, HSE06 single point (16 atoms, 54 k-points): 87 s on 16 vCPUs (AMD EPYC).", "Our DFT code, r²SCAN single point with band energies (16 atoms, 64 k-points, bands at 4 k-points): 14 s on 4 vCPUs (AMD EPYC).", "Our DFT code, r²SCAN DFPT permittivity and Born charges with their ground state (16 atoms, 36 k-points): 4.2 min on 16 vCPUs (AMD EPYC).", "Our DFT code, r²SCAN DFPT Γ-point phonons with their ground state (16 atoms, 36 k-points): 45 min on 16 vCPUs (AMD EPYC).", "pydefect, finite-size charge corrections, 15 runs: 2 to 3 s each on 4 vCPUs, summing to 36 s.", "Its runs, timed or not, include those on the perfect crystal, and the semilocal search for the defect's structures."]}}